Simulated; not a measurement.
{"material": "amorphous HfO₂", "defect": "interstitial Br", "method": "These results are calculated by density functional theory, in the hybrid HSE06 unless a key names another functional. The film is modelled by 6 periodic cells, with no surface, which were chosen from 12 for a low energy and a wide gap. First the learned potential PET-MAD-S 1.6 quenched them from the melt at about 70 K/ps, with springs to keep hot anions from pairing. r²SCAN then aged each by keeping whichever of over 100 local disturbances lowered it, and r²SCAN+rVV10 relaxed it to zero stress. Plain r²SCAN then relaxed its atoms once more. Each site is a random hollow of a cell. The film only relaxes about the defect, and isn't melted or annealed with it, so an impurity that was there during growth may be bonded otherwise. The search can move the defect by a bond or more, and to another place at each charge. Our plane-wave PAW DFT code relaxed each charge at fixed volume and spin, first in r²SCAN (500 eV) from distorted starts and from the neighbouring charges' structures, and then in HSE06 (450 eV) from the best of those, at Γ. Spin–orbit coupling and zero-point motion are left out. Charged cells have Kumagai and Oba's correction, and vertical levels that of Gake et al., both in our own code, with the film's dielectric constants from perturbation theory in r²SCAN, at Γ in one to three of its cells.", "known_error": "In our tests, mostly on vacancies, H and main-group guests in oxides and nitrides, a site's thermodynamic level in HSE06 moved by 0.05 eV in VASP at the same structures (root mean square), by 0.2 in a cell four times as large, and by 0.2 with 60% more starts, which moved a mean of six sites by 0.1. Most hardly moved, and a few by 1 eV or more. Those starts moved HSE06's vertical levels by 0.4 eV, and formation energies in both HSE06 and r²SCAN by 0.2, apart from two sites in Si₃N₄. Where we compared them, HSE06's gaps of such cells lay from about 1.5 eV under measured ones (SiO₂ and AlN) to about 1 over (Nb₂O₅), so whether a level near an edge is in a real film's gap isn't settled.", "check_against_measurements": "In HSE06, eleven vertical levels in amorphous oxides were 0.9 eV from measured absorption, photoemission and detrapping energies (root mean square), which misses our bar of 0.6, though an absorption also has the attraction that these leave out. The error in a change was 1.2 eV, against 2.1 for predicting none. HSE06's thermodynamic levels in two silicate glasses failed against redox potentials in melts: under 80% of pairs were in order, and changes were worse than predicting none. A melt compensates each charge and these cells don't, and the errors follow the defect's charge, by about 1 eV for each unit.", "definitions": "A level is the Fermi level at which two relaxed charges are equal in energy, whatever barrier lies between them. A vertical level keeps the atoms of its first charge, and has no attraction between electron and hole. Each method's edges are its own highest filled and lowest empty levels of the same cell with nothing added. They can be tail states, and they and the film's own traps can lie on the miscoordinated atoms that a fast quench leaves. U is the level at which a charge gains an electron less that at which it loses one. It is given only at sites where every carrier is on or beside the defect, so its mean needn't be the difference of the mean levels. A carrier counts as spread if under about half of it lies in a sphere of 15 atoms' volume. So small a cell can't hold a shallow, hydrogen-like state. A state with no unpaired electron is spin-restricted. Each method has its own state of each charge, which is the lowest that it found, except that one with a spread carrier has to be 0.7 eV lower to count, and one with a carrier trapped elsewhere 0.5 eV. Charges that weren't tried can be lower, as the film itself can trap further carriers. A bond is any contact within 0.45 Å of the covalent radii's sum that no third atom bridges at over 80°. Formation energies have the Fermi level at the method's own valence edge, and exchange atoms with solid Br₂. They leave out what the glass itself gained, where undoing the defect shows a gain. An atom's spin or share is that in its Voronoi cell.", "charges_tried": ["+1", "0", "−1"], "site": "5 of 6", "place_angstrom": [10.23, 7.36, 4.93], "the_host_cells_atoms_by_number_of_bonds_in_r2scan": {"Hf": {"5": 1, "6": 17, "7": 16, "8": 1, "9": 1}, "O": {"2": 2, "3": 48, "4": 22}}, "structure_before_relaxing_made_from_the_r2scan_host": {"lattice_angstrom": [[11.121, 0.202, -0.323], [0.203, 11.042, -0.149], [-0.323, -0.149, 10.817]], "positions_angstrom": {"Hf1": [4.98, 5.27, 3.17], "Hf2": [10.66, 5.91, 9.07], "Hf3": [10.78, 9.32, 4.62], "Hf4": [8.72, 0.39, 9.89], "Hf5": [2.32, 7.56, 9.04], "Hf6": [1.1, 0.61, 3.82], "Hf7": [5.89, 2.84, 9.09], "Hf8": [9.4, 3.11, 7.99], "Hf9": [2.0, 3.44, 8.98], "Hf10": [10.93, 4.09, 4.29], "Hf11": [3.6, 10.79, 1.56], "Hf12": [7.27, 9.58, 3.83], "Hf13": [7.41, 6.51, 8.43], "Hf14": [3.95, 2.83, 0.96], "Hf15": [3.06, 3.45, 5.33], "Hf16": [5.07, 8.08, 0.46], "Hf17": [4.77, 7.04, 6.09], "Hf18": [9.9, 5.91, 1.85], "Hf19": [1.32, 6.04, 6.31], "Hf20": [1.15, 1.34, 0.29], "Hf21": [9.69, 2.65, 1.61], "Hf22": [2.74, 8.35, 3.7], "Hf23": [10.43, 8.99, 8.41], "Hf24": [6.66, 0.23, 1.15], "Hf25": [2.11, 5.66, 0.87], "Hf26": [8.87, 1.4, 5.24], "Hf27": [3.83, 10.67, 5.91], "Hf28": [0.79, 0.04, 7.75], "Hf29": [7.2, 9.42, 6.94], "Hf30": [5.41, 1.33, 4.02], "Hf31": [8.52, 8.48, 0.38], "Hf32": [6.93, 5.32, 0.62], "Hf33": [4.43, 10.72, 9.2], "Hf34": [6.43, 3.91, 5.71], "Hf35": [0.59, 8.79, 1.26], "Hf36": [8.18, 6.65, 5.09], "O37": [8.67, 4.35, 1.07], "O38": [10.14, 7.97, 1.64], "O39": [5.57, 1.1, 10.1], "O40": [9.6, 5.77, 3.84], "O41": [1.12, 7.64, 5.08], "O42": [0.56, 7.69, 10.29], "O43": [5.56, 6.47, 1.66], "O44": [5.19, 10.17, 0.38], "O45": [9.01, 8.42, 4.2], "O46": [1.25, 2.38, 4.8], "O47": [3.94, 3.25, 9.78], "O48": [5.96, 7.8, 7.59], "O49": [0.91, 9.47, 3.23], "O50": [6.46, 4.76, 9.46], "O51": [1.7, 5.43, 9.55], "O52": [2.92, 0.15, 7.9], "O53": [0.31, 6.98, 7.92], "O54": [10.58, -0.02, 9.11], "O55": [3.12, 10.57, 3.61], "O56": [3.07, 6.75, 7.3], "O57": [9.07, 7.45, 9.44], "O58": [3.5, 6.95, 0.02], "O59": [9.49, 2.67, 3.74], "O60": [3.82, 1.52, 5.39], "O61": [0.0, 3.83, 8.78], "O62": [4.81, 3.33, 3.99], "O63": [5.56, 10.47, 4.6], "O64": [1.73, 7.18, 2.15], "O65": [0.06, 5.55, 0.54], "O66": [4.97, 1.23, 2.02], "O67": [7.13, 9.21, 1.81], "O68": [4.55, 5.03, 5.66], "O69": [10.21, 1.58, 6.78], "O70": [8.44, 3.38, 6.28], "O71": [6.57, 8.01, 5.03], "O72": [6.51, 7.24, 10.26], "O73": [10.36, 2.31, -0.39], "O74": [5.53, 10.49, 7.42], "O75": [10.8, 5.14, 6.0], "O76": [7.87, 2.03, 8.84], "O77": [2.0, 3.34, 0.27], "O78": [7.16, 0.42, 3.14], "O79": [8.53, 7.67, 6.91], "O80": [7.39, 10.06, 10.35], "O81": [1.75, 4.89, 4.66], "O82": [3.7, 8.69, 5.56], "O83": [8.36, -1.0, 8.35], "O84": [6.99, 5.67, 6.59], "O85": [2.42, 1.56, 2.18], "O86": [3.38, 4.58, 2.01], "O87": [4.05, 6.82, 4.01], "O88": [1.18, 1.61, 9.02], "O89": [6.84, 5.29, 4.09], "O90": [5.77, 3.83, 1.31], "O91": [3.92, 8.78, 2.04], "O92": [2.39, 3.99, 7.09], "O93": [8.87, 5.04, 8.53], "O94": [8.27, 1.39, 0.86], "O95": [10.12, 9.84, -0.04], "O96": [8.08, 10.58, 5.48], "O97": [11.11, 1.24, 1.8], "O98": [1.44, 9.28, 8.47], "O99": [1.82, 10.35, 0.72], "O100": [5.49, 3.0, 7.24], "O101": [10.67, 9.74, 6.53], "O102": [1.69, 10.79, 5.66], "O103": [6.91, 2.06, 5.01], "O104": [10.45, 11.26, 4.11], "O105": [3.31, 0.96, -0.1], "O106": [8.13, 6.72, 1.45], "O107": [3.96, 8.71, 9.39], "O108": [11.02, 4.19, 2.27], "Br109": [10.23, 7.36, 4.93]}}, "gap_in_hse06_ev": 5.72, "gap_in_r2scan_ev": 4.56, "levels": [{"charges": "+1/0", "above_valence_edge_in_hse06_ev": 2.07, "below_conduction_edge_in_hse06_ev": 3.65, "above_valence_edge_in_r2scan_ev": 1.13}, {"charges": "0/−1", "above_valence_edge_in_hse06_ev": 1.12, "below_conduction_edge_in_hse06_ev": 4.6, "above_valence_edge_in_r2scan_ev": 0.41}, {"charges": "+1/−1", "above_valence_edge_in_hse06_ev": 1.59, "below_conduction_edge_in_hse06_ev": 4.12, "above_valence_edge_in_r2scan_ev": 0.77}], "vertical_levels": [{"from_charge": "+1", "to_charge": "0", "above_valence_edge_in_hse06_ev": 4.5, "below_conduction_edge_in_hse06_ev": 1.22}, {"from_charge": "0", "to_charge": "−1", "above_valence_edge_in_hse06_ev": 2.91, "below_conduction_edge_in_hse06_ev": 2.8}], "u_by_charge_in_hse06_ev": {"0": -0.95}, "states_in_hse06": [{"charge": "+1", "unpaired_electrons": 0, "carriers": "on or beside the defect", "lowest_of_the_charges_tried_at_fermi_levels": "below 1.59 eV", "formation_energy_in_r2scan_ev": 1.22, "correction_included_in_hse06_ev": 0.29, "bonds_of_the_added_Br": "O at 1.76, Hf at 2.69, Hf at 3.02 Å", "new_bonds_between_anions": ["O75–Br109 at 1.76 Å"], "other_minima": [{"uncorrected_energy_over_this_in_hse06_ev": 0.4, "unpaired_electrons": 0}, {"uncorrected_energy_over_this_in_hse06_ev": 1.16, "unpaired_electrons": 2, "carriers": "some trapped elsewhere in the film"}], "unpaired_electrons_tried_in_either_method": [0, 2], "starts": {"HSE06": 3, "r²SCAN": 14}, "largest_force_ev_per_angstrom": 0.029, "relaxed_positions_of_atoms_that_moved_over_0.15_angstrom": {"Hf1": [4.87, 5.14, 3.23], "Hf8": [9.55, 2.97, 8.22], "Hf10": [11.17, 4.12, 3.92], "Hf12": [7.33, 9.77, 3.89], "Hf13": [7.37, 6.41, 8.71], "Hf17": [5.05, 6.99, 6.06], "Hf18": [9.92, 5.82, 1.45], "Hf19": [1.67, 6.06, 6.28], "Hf29": [7.07, 9.69, 7.0], "Hf31": [8.47, 8.43, 0.52], "Hf32": [6.87, 5.37, 0.77], "Hf34": [6.64, 3.98, 5.98], "Hf36": [8.14, 6.71, 3.94], "O37": [8.55, 4.3, 1.21], "O40": [9.86, 5.74, 3.51], "O41": [1.27, 7.67, 5.11], "O43": [5.43, 6.46, 1.75], "O45": [9.09, 8.62, 4.08], "O48": [6.28, 7.99, 7.63], "O50": [6.37, 4.75, 9.64], "O51": [1.87, 5.42, 9.51], "O53": [0.6, 6.84, 7.82], "O56": [3.33, 6.76, 7.25], "O57": [8.66, 6.41, 10.53], "O58": [3.44, 7.1, 0.01], "O59": [9.64, 2.73, 3.72], "O60": [4.01, 1.58, 5.54], "O61": [0.05, 3.98, 8.58], "O62": [4.34, 3.15, 3.59], "O65": [0.21, 5.42, 0.39], "O68": [4.66, 4.84, 5.47], "O70": [8.5, 3.27, 6.46], "O71": [6.74, 8.03, 4.98], "O72": [6.41, 7.27, 10.43], "O74": [5.46, 10.68, 7.45], "O75": [10.92, 5.16, 5.72], "O79": [9.12, 7.52, 8.38], "O82": [3.92, 8.73, 5.58], "O84": [6.68, 5.76, 6.89], "O93": [8.82, 4.83, 8.63], "O95": [10.1, 9.61, -0.21], "O96": [8.1, 10.79, 5.52], "O97": [11.02, 1.15, 1.71], "O100": [5.62, 3.0, 7.35], "O103": [6.93, 2.36, 4.79], "O106": [7.97, 6.74, 1.99], "O108": [11.08, 4.09, 1.97], "Br109": [9.5, 6.1, 6.17]}}, {"charge": "0", "unpaired_electrons": 1, "carriers": "on or beside the defect", "formation_energy_in_r2scan_ev": 2.35, "bonds_of_the_added_Br": "Hf at 2.59, Hf at 3.08, Hf at 3.19 Å", "atoms_with_most_spin": [{"atom": "O75", "spin": 0.5, "from_the_added_atom_angstrom": 2.3, "bonds": "Hf at 2.07, Hf at 2.08 Å"}, {"atom": "Br109", "spin": 0.4}], "unpaired_electrons_tried_in_either_method": [1], "starts": {"HSE06": 1, "r²SCAN": 16}, "largest_force_ev_per_angstrom": 0.029, "relaxed_positions_of_atoms_that_moved_over_0.15_angstrom": {"Hf1": [4.88, 5.11, 3.2], "Hf8": [9.52, 3.03, 8.17], "Hf10": [11.06, 4.16, 4.08], "Hf13": [7.38, 6.37, 8.67], "Hf14": [3.84, 2.85, 1.14], "Hf17": [4.98, 6.97, 6.03], "Hf18": [9.89, 5.76, 1.51], "Hf19": [1.52, 6.05, 6.31], "Hf23": [10.56, 9.09, 8.57], "Hf25": [2.16, 5.8, 0.79], "Hf29": [7.13, 9.76, 7.03], "Hf32": [6.92, 5.39, 0.75], "Hf34": [6.59, 3.97, 5.99], "Hf36": [8.07, 6.71, 3.95], "O37": [8.48, 4.22, 1.37], "O38": [10.14, 7.83, 1.51], "O40": [9.83, 5.76, 3.58], "O45": [9.06, 8.67, 3.96], "O48": [6.45, 7.99, 7.53], "O50": [6.4, 4.7, 9.63], "O53": [0.55, 6.94, 7.92], "O54": [10.64, 0.07, 9.22], "O56": [3.26, 6.74, 7.24], "O57": [8.46, 6.11, 10.64], "O58": [3.5, 7.1, 0.0], "O60": [3.96, 1.59, 5.5], "O62": [4.28, 3.13, 3.52], "O65": [0.2, 5.47, 0.44], "O68": [4.61, 4.79, 5.4], "O70": [8.46, 3.29, 6.43], "O71": [6.63, 7.99, 4.83], "O74": [5.47, 10.69, 7.45], "O79": [9.12, 7.63, 8.94], "O82": [3.88, 8.73, 5.6], "O84": [6.39, 5.67, 7.01], "O86": [3.29, 4.71, 1.92], "O95": [10.13, 9.73, -0.13], "O100": [5.59, 2.93, 7.34], "O103": [6.89, 2.31, 4.82], "O106": [7.96, 6.77, 2.01], "O108": [11.04, 4.08, 2.07], "Br109": [9.26, 6.72, 6.25]}}, {"charge": "−1", "unpaired_electrons": 0, "lowest_of_the_charges_tried_at_fermi_levels": "above 1.59 eV", "formation_energy_in_r2scan_ev": 2.75, "correction_included_in_hse06_ev": -0.16, "bonds_of_the_added_Br": "Hf at 2.63, Hf at 3.00, Hf at 3.04, Hf at 3.12, Hf at 3.19 Å", "unpaired_electrons_tried_in_either_method": [0], "starts": {"HSE06": 1, "r²SCAN": 11}, "largest_force_ev_per_angstrom": 0.017, "relaxed_positions_of_atoms_that_moved_over_0.15_angstrom": {"Hf1": [4.86, 5.14, 3.2], "Hf8": [9.51, 3.06, 8.11], "Hf10": [11.04, 4.14, 4.17], "Hf13": [7.36, 6.36, 8.66], "Hf14": [3.84, 2.85, 1.13], "Hf17": [4.94, 6.96, 6.07], "Hf18": [9.88, 5.74, 1.55], "Hf23": [10.56, 9.09, 8.54], "Hf25": [2.14, 5.8, 0.79], "Hf29": [7.16, 9.61, 6.99], "Hf32": [6.93, 5.38, 0.77], "Hf34": [6.56, 3.95, 5.96], "Hf36": [8.08, 6.7, 4.0], "O37": [8.46, 4.2, 1.43], "O38": [10.14, 7.81, 1.48], "O40": [9.82, 5.78, 3.65], "O45": [9.03, 8.68, 3.83], "O48": [6.26, 7.95, 7.59], "O50": [6.4, 4.71, 9.62], "O53": [0.5, 6.97, 7.94], "O56": [3.23, 6.71, 7.25], "O57": [8.44, 6.03, 10.67], "O60": [3.98, 1.59, 5.47], "O62": [4.29, 3.14, 3.51], "O65": [0.19, 5.48, 0.45], "O68": [4.61, 4.79, 5.41], "O71": [6.57, 8.01, 4.83], "O72": [6.41, 7.26, 10.37], "O75": [10.97, 5.02, 5.93], "O79": [9.09, 7.65, 9.11], "O84": [6.44, 5.66, 6.97], "O86": [3.3, 4.72, 1.91], "O93": [8.88, 5.01, 8.38], "O100": [5.58, 2.93, 7.35], "O103": [6.89, 2.28, 4.82], "O106": [7.96, 6.76, 2.05], "O108": [11.01, 4.08, 2.1], "Br109": [9.05, 7.32, 6.37]}}]}